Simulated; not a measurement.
{"formula": "Hf2Zr3Ni2", "space_group": "C2/m", "property": "electric field gradients and quadrupole couplings", "method": {"name": "r²SCAN", "program": "our DFT code", "known_error": "In our tests on 74 crystals, 83 quadrupole couplings of various elements lay typically 10% from the measured ones, and within 25% four times in five, though small ones can be far off."}, "notes": ["The gradients are for atoms at rest. Vzz is the tensor's principal value of largest size. A coupling is the size of eQVzz/h, for the isotope's tabulated quadrupole moment Q (Stone, IAEA, INDC(NDS)-0833, 2021). A site's number counts its element's sites in the structure's order.", "Spin–orbit coupling is left out, which can move the gradients at and beside Hf. In our tests it moved some heavy elements' by next to nothing, and Bi's in Bi₂Se₃ by over half.", "The gradient at Ni is less sure than the known error says. In our repeats of gradients over 0.3 × 10²¹ V/m² that passed our other checks, our DFT code's and VASP's sizes differed by over a quarter at 17 of 48 sites of Ni and 12 of 44 of Ir, against 4% of all others."], "caution": "Some of these results are doubtful; see the notes after them.", "values": {"sites": {"Hf": {"Vzz_1e21_V_per_m2": -4.96, "asymmetry": 0.9, "Vzz_axis": "along b", "isotope": "177Hf", "quadrupole_coupling_size_MHz": 405, "highest_NQR_line_MHz": 79.2}, "Zr1": {"Vzz_1e21_V_per_m2": -4.64, "asymmetry": 0.09, "isotope": "91Zr", "quadrupole_coupling_size_MHz": 19.7, "highest_NQR_line_MHz": 5.91}, "Zr2": {"Vzz_1e21_V_per_m2": -4.72, "asymmetry": 0.26, "isotope": "91Zr", "quadrupole_coupling_size_MHz": 20.1, "highest_NQR_line_MHz": 5.94}, "Ni": {"Vzz_1e21_V_per_m2": 5.76, "asymmetry": 0.48, "isotope": "61Ni", "quadrupole_coupling_size_MHz": 22.6, "highest_NQR_line_MHz": 11.7}}}, "structure": {"cell": {"a": 11.01, "b": 3.244, "c": 8.244, "beta": 113.45}, "sites": [["Hf", "4i", 0.3371, 0, 0.1818], ["Zr", "2a", 0, 0, 0], ["Zr", "4i", 0.1111, 0, 0.4415], ["Ni", "4i", 0.3379, 0, 0.777]], "relaxed_in": "r²SCAN", "starting_structure": "a calculated one from the Alexandria database"}, "ground_state": {"method": "r²SCAN", "program": "our DFT code", "energy_above_hull_meV_per_atom": 48, "magnetic_order": "none"}, "notes_on_the_results": {"notes": ["At Zr1, Zr2 and Ni, a coarser mesh of k-points may change the gradient by up to a quarter, or by 0.04 × 10²¹ V/m² where it is small.", "Where the asymmetry is near 1, Vzz's sign and axis say little."]}, "run_times": {"this_property": ["Our DFT code, r²SCAN single point with electric field gradients, 2 runs (7 atoms): 30 s (1,458 k-points) and 44 s (2,904 k-points) on 16 vCPUs (AMD EPYC)."]}}